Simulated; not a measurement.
{"formula": "La3CoGa2", "space_group": "C2/c", "property": "electric field gradients and quadrupole couplings", "method": {"name": "r²SCAN", "program": "dft", "known_error": "In our tests on 74 crystals, 83 quadrupole couplings of various elements lay typically 10% from the measured ones, and within 25% four times in five, though small ones can be far off."}, "notes": ["The gradients are for atoms at rest. Vzz is the tensor's principal value of largest size. A coupling is the size of eQVzz/h, for the isotope's tabulated quadrupole moment Q (Stone, IAEA, INDC(NDS)-0833, 2021). A site's number counts its element's sites in the structure's order.", "The remaining notes are on the crystal's structure and ground state.", "r²SCAN puts the magnetic metals Cr, Fe and Co too low in energy beside many of their compounds, so one that has been made can seem unstable, most of all where that element is among its competing phases."], "caution": "Some of these results are doubtful; see the notes after them.", "values": {"sites": {"La1": {"Vzz_1e21_V_per_m2": 19.2, "asymmetry": 0.25, "isotope": "139La", "quadrupole_coupling_size_MHz": 95.5, "highest_NQR_line_MHz": 20.3}, "La2": {"Vzz_1e21_V_per_m2": -9.0, "asymmetry": 0.89, "isotope": "139La", "quadrupole_coupling_size_MHz": 44.8, "highest_NQR_line_MHz": 8.79}, "Co": {"Vzz_1e21_V_per_m2": 9.91, "asymmetry": 0.82, "isotope": "59Co", "quadrupole_coupling_size_MHz": 101, "highest_NQR_line_MHz": 20.0}, "Ga": {"Vzz_1e21_V_per_m2": -4.1, "asymmetry": 0.6, "Vzz_axis": "towards a neighbouring Co", "isotope": "69Ga", "quadrupole_coupling_size_MHz": 17.0, "highest_NQR_line_MHz": 8.97}}}, "structure": {"cell": {"a": 10.157, "b": 9.672, "c": 6.507, "beta": 104.55}, "sites": [["La", "4e", 0, 0.065, 0.25], ["La", "8f", 0.1538, 0.3785, 1.0641], ["Co", "4e", 0, 0.8324, 0.25], ["Ga", "8f", 0.1552, 0.2941, 0.579]], "relaxed_in": "r²SCAN", "starting_structure": "a calculated one from the Alexandria database"}, "ground_state": {"method": "r²SCAN", "program": "dft", "energy_above_hull_meV_per_atom": 53, "magnetic_order": "none"}, "notes_on_the_results": {"notes": ["By Löwdin's projections, Ga's p orbital along the axis of Vzz holds 0.85 electrons, and the two across it 0.79 each on average. These counts move charge from anions to cations, so they compare only between sites with like neighbours, and to about 0.03 electron. In our tests an imbalance of under 0.2 electron followed the gradient poorly.", "At La1, La2 and Co, a coarser mesh of k-points may change the gradient by up to a quarter, or by 0.04 × 10²¹ V/m² where it is small.", "Where the asymmetry is near 1, Vzz's sign and axis say little.", "The remaining notes are on the crystal's structure and ground state.", "The crystal's relaxation moved far from the starting structure."]}, "run_times": {"this_property": ["r²SCAN single point with electric field gradients, 2 runs (12 atoms): 3.1 min (288 k-points) and 5.8 min (640 k-points) on 4 vCPUs (Intel Xeon).", "r²SCAN single point (12 atoms, 288 k-points): 5.6 min on 4 vCPUs (Intel Xeon).", "Together these used 58 vCPU-minutes."]}}